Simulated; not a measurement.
{"formula": "Cr2Al3", "space_group": "P4_132", "property": "electric field gradients and quadrupole couplings", "method": {"name": "r²SCAN", "program": "dft", "known_error": "In our tests on 74 crystals, none a known magnet or with a U, 83 quadrupole couplings lay typically 10% from the measured ones, but small ones can be far off, and in four salts with nearly degenerate d orbitals Fe's Mössbauer splittings were mostly 1.6 to 3 times too large."}, "notes": ["The gradients are for atoms at rest. Vzz is the tensor's principal value of largest size. A coupling is the size of eQVzz/h, for the isotope's tabulated quadrupole moment Q (Stone, IAEA, INDC(NDS)-0833, 2021).", "The gradients are those of the magnetic state, whose order, uneven filling of the orbitals or slight distortion can give a site a gradient or an asymmetry that the structure's symmetry forbids. Where it makes a site's atoms differ, the largest is given. An NQR line leaves out the hyperfine field of that order, which would split it.", "The remaining notes are on the crystal's structure and ground state.", "r²SCAN puts the magnetic metals Cr, Fe and Co too low in energy beside many of their compounds, so one that has been made can seem unstable, most of all where that element is among its competing phases.", "r²SCAN can give a metal moments that are too large, or that the real one lacks, and can choose the wrong order."], "caution": "Some of these results are doubtful; see the notes after them.", "values": {"sites": {"Cr": {"Vzz_1e21_V_per_m2": 2.3, "asymmetry": 0.0, "isotope": "53Cr", "quadrupole_coupling_size_MHz": 8.34, "highest_NQR_line_MHz": 4.17}, "Al": {"Vzz_1e21_V_per_m2": 2.3, "asymmetry": 0.36, "Vzz_axis": "at 83° to its shortest bond (to Cr)", "isotope": "27Al", "quadrupole_coupling_size_MHz": 8.15, "highest_NQR_line_MHz": 2.39}}}, "structure": {"cell": {"a": 6.62}, "sites": [["Cr", "8c", 0.0689, 0.0689, 0.0689], ["Al", "12d", 0.125, 0.2046, 0.4546]], "relaxed_in": "r²SCAN", "starting_structure": "a guess, made by putting other elements into another crystal's structure, and relaxing or resizing it with learned potentials"}, "ground_state": {"method": "r²SCAN", "program": "dft", "energy_above_hull_meV_per_atom": 91, "magnetic_order": "antiferromagnetic"}, "notes_on_the_results": {"notes": ["By Löwdin's projections, Al's p orbital along the axis of Vzz holds 0.65 electrons, and the two across it 0.81 each on average. These counts move charge from anions to cations, so they compare only between sites with like neighbours, and to about 0.03 electron. In our tests an imbalance of under 0.2 electron followed the gradient poorly.", "At Cr, a coarser mesh of k-points may change the gradient by up to a quarter, or by 0.04 × 10²¹ V/m² where it is small."]}, "run_times": {"this_property": ["r²SCAN single point with electric field gradients, 2 runs (20 atoms, spin-polarised): 41 s (500 k-points) and 56 s (686 k-points) on 16 vCPUs (AMD EPYC).", "r²SCAN single point (20 atoms, 500 k-points, spin-polarised): 56 s on 16 vCPUs (AMD EPYC).", "Together these used 41 vCPU-minutes."]}}